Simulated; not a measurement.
{"formula": "PtGe2Te2S2", "space_group": "C2/m", "property": "refractive index and optical absorption", "method": {"name": "r²SCAN+rVV10 by independent particles, moved to HSE06's gap, without excitons, local fields, phonons or spin–orbit coupling", "program": "dft", "known_error": "In our tests on 54 crystals with direct gaps over 1.2 eV, it missed the refractive index measured below the gap by 3% on average, while Abbe numbers were about a quarter too high, and absorption near the edge was often only half the measured."}, "notes": ["Local fields would lower the index and the absorption most for light polarised perpendicular to its layers. In our tests on four layered semiconductors, that index less the one within the layers was 0.2 to 0.6 too high, so a large birefringence may be half the real one, and a small one many times too small or of the wrong sign. If p, d or f levels of Pt and Te form a band edge, spin–orbit coupling mixes them, which can shrink the spread between polarisations.", "The onsets share the error of HSE06's gap. In our tests on nine compounds of Pd, Pt or Ir without moments, none an oxide, fluoride or chloride, HSE06 missed the measured gap by 0.3 eV on average, either way.", "The remaining notes are on the crystal's structure and ground state.", "Without spin–orbit coupling, a narrow gap in r²SCAN+rVV10 of a compound of Sb, Te, Hg or Tl can be too wide as well as too narrow."], "caution": "Some of these results are doubtful; see the notes after them.", "structure": {"cell": {"a": 11.45, "b": 3.726, "c": 8.765, "beta": 117.66}, "sites": [["Pt", "2a", 0, 0, 0], ["Ge", "4i", 0.2424, 0, 0.1969], ["Te", "4i", 0.4772, 0, 0.1997], ["S", "4i", 0.1907, 0, 0.6221]], "relaxed_in": "r²SCAN+rVV10", "starting_structure": "a calculated one from the Alexandria database"}, "values": {"refractive_index_at_long_wavelengths": 4.0, "electronic_permittivity": 16.0, "refractive_index_at_589_nm": 4.97, "refractive_index_at_589_nm_by_polarisation": {"at 40° from c": 4.11, "along b": 4.73, "at 12° from a": 6.05}, "birefringence_at_long_wavelengths": 1.223, "birefringence_at_589_nm": 1.938, "abbe_number": null, "onset_of_direct_absorption_at_1_per_μm_eV": 1.15, "onset_above_band_gap_eV": 0.67, "onset_of_direct_absorption_at_10_per_μm_eV": 1.44, "direct_absorption_at_589_nm_per_μm": 43, "efficiency_of_an_ideal_solar_cell_0.5_μm_thick_by_direct_absorption_percent": 9.2}, "ground_state": {"method": "r²SCAN+rVV10", "program": "dft", "energy_above_hull_meV_per_atom": 98, "magnetic_order": "none"}, "notes_on_the_results": {"notes": ["Every transition is moved up by 0.41 eV, which makes the least direct gap 0.92 eV, as in HSE06. The band gap in HSE06 is 0.48 eV, and without phonons nothing is absorbed between the two.", "The transition across r²SCAN+rVV10's least direct gap, at Γ, is allowed: its Kane energy 2|p|²/m is 1.35 eV, as a mean over polarisations.", "Some polarisation reaches 1 per μm at 0.94 eV, and at 1.36 eV all of them do, a spread of 0.42 eV. The first polarisation lies at 24° from a and the last along b, 90° apart.", "Up to 8 eV, the mean ε₂, smoothed by 0.1 eV, has peaks of 23 at 2.4 eV and 11 at 5.3 eV.", "Light of 589 nm lies above the direct gap, so the index there is the real part of a complex one, which we haven't tested and which can change fast with the wavelength. The mean index doesn't rise from 656 nm to 486, where it is 4.78 and 3.79, so it has no Abbe number.", "Sunlight (AM1.5G) offers 66.8 mA/cm² above the band gap of 0.48 eV, of which a film 500 nm thick on a mirror, with no reflection at its front, absorbs 46.0 by direct transitions. With only the radiative loss of a perfect absorber with that gap, a film's efficiency would be 9.2%. With so indirect a gap a real film also absorbs with a phonon's help, as silicon does, and could be far more efficient.", "Spin–orbit coupling, which is left out, narrows the least direct gap by 0.07 eV, and may move the onsets by as much."]}, "run_times": {"this_property": ["HSE06 single point with band energies, 2 runs (7 atoms, 108 k-points): 21 s (bands at 8 k-points) and 22 s (bands at 5 k-points) on 16 vCPUs (AMD EPYC).", "HSE06 single point (7 atoms, 108 k-points): 13 s on 16 vCPUs (AMD EPYC).", "r²SCAN+rVV10 single point with independent-particle optics (7 atoms, 240 k-points, 82 bands, k·p interpolation between the k-points): 54 s on 4 vCPUs (AMD EPYC).", "r²SCAN+rVV10 single point with independent-particle optics (7 atoms, 240 k-points, 1 k-point for the optics, 16 empty bands): 31 s on 4 vCPUs (AMD EPYC).", "Together these used 21 vCPU-minutes."]}}